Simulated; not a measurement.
{"series": "A film of a polar (Pca2₁) fluorite-type crystal (111), 6 cation planes thick, at the polar bulk's lattice, between V(111) electrodes", "what_changes": "the film", "about": "These values are gathered from the members' own records, and the series may have further members that aren't given here. A pair of members is compared in the methods that have both. The methods disagree on it if two put it in opposite orders, each by more than any stated margin, and it's otherwise too close to tell if one is within that margin. Signs are counted likewise. A percentage is null where the mean size is within the margin. Agreement between methods doesn't show that they're right.", "quantities": [{"quantity": "the electron barrier at the top electrode, with the polarisation pointing towards it, with HSE06's band edges, in eV", "methods_and_checks": ["Each is a shorted, periodic stack at 0 K, relaxed in r²SCAN+rVV10 in VASP from one domain, with interfaces that the learned potential PET-MAD proposed. The other methods are single points on that structure. The electrodes are strained onto the film, by amounts and in cells that can differ between members. An alloy is one ordered arrangement. A stack with an electrode of pure Fe, Co or Ni has collinear spin, and any other has no spin, even if it's magnetic. A barrier is the distance from the Fermi level to the film's band edge, extrapolated to its outermost cations along the straight line of the electrostatic potential at its middle's atoms, whose slope is the field. In a polar (001) fluorite that line is fitted with a tail from each face, which falls to 31% a plane, so its field is the one that the middle would have without the faces' distortions. The values with HSE06's edges are r²SCAN+rVV10's, moved by HSE06's shift of the edge in the film's bulk, so for one bulk their changes are r²SCAN+rVV10's own. These ideal interfaces miss our marks against measured ones, which are rough, oxidised and full of defects. Our 52 barriers with HSE06's edges are a mean of 0.6 eV (28%) off, counting three that we couldn't calculate as wholly wrong, and their changes between electrodes 0.47 eV (94%), with 71% of signs right. In GaN the Fermi level always came out too near the valence band, by up to 1.2 eV. In our own tests, HSE06 in the whole stack differed from its edges alone by a mean of 0.15 eV, and by up to 0.7 (25%). An electrode twice as thick moved two stacks' barriers by up to 0.07 eV (3%), and Quantum ESPRESSO matched VASP's PBEsol barriers to a mean of 0.01 eV (under 1%). Faces of nearly the same energy can have very different barriers, and the search can miss a lower one. Between HfO₂, Hf₀.₅Zr₀.₅O₂ and ZrO₂ on one electrode, beyond the usual shift between those films, 30% of the barriers differed by over 0.25 eV (14% of their mean), and the worst by 2.5 eV, which can reverse the change on switching. So such a difference may come from the face that was found, and not from the film or electrode."], "members": [{"member": "HfO₂", "note": "Its cell has 45 Å², with an electrode strained by up to 3%. It has doubts on a distorted electrode.", "HSE06's edges on r²SCAN+rVV10's line-up": 1.88}, {"member": "Hf₀.₅Zr₀.₅O₂", "note": "Its cell has 45 Å², with an electrode strained by up to 2%. It has doubts on a distorted electrode and spin.", "HSE06's edges on r²SCAN+rVV10's line-up": 1.59}, {"member": "ZrO₂", "note": "Its cell has 46 Å², with an electrode strained by up to 2%. It has doubts on a distorted electrode and spin.", "HSE06's edges on r²SCAN+rVV10's line-up": 1.43}]}, {"quantity": "the electron barrier at the top electrode, with the polarisation pointing towards it, in eV", "methods_and_checks": ["Each is a shorted, periodic stack at 0 K, relaxed in r²SCAN+rVV10 in VASP from one domain, with interfaces that the learned potential PET-MAD proposed. The other methods are single points on that structure. The electrodes are strained onto the film, by amounts and in cells that can differ between members. An alloy is one ordered arrangement. A stack with an electrode of pure Fe, Co or Ni has collinear spin, and any other has no spin, even if it's magnetic. A barrier is the distance from the Fermi level to the film's band edge, extrapolated to its outermost cations along the straight line of the electrostatic potential at its middle's atoms, whose slope is the field. In a polar (001) fluorite that line is fitted with a tail from each face, which falls to 31% a plane, so its field is the one that the middle would have without the faces' distortions. These ideal interfaces miss our marks against measured ones, which are rough, oxidised and full of defects. Our 52 barriers with HSE06's edges are a mean of 0.6 eV (28%) off, counting three that we couldn't calculate as wholly wrong, and their changes between electrodes 0.47 eV (94%), with 71% of signs right. In GaN the Fermi level always came out too near the valence band, by up to 1.2 eV. In our own tests, HSE06 in the whole stack differed from its edges alone by a mean of 0.15 eV, and by up to 0.7 (25%). An electrode twice as thick moved two stacks' barriers by up to 0.07 eV (3%), and Quantum ESPRESSO matched VASP's PBEsol barriers to a mean of 0.01 eV (under 1%). Faces of nearly the same energy can have very different barriers, and the search can miss a lower one. Between HfO₂, Hf₀.₅Zr₀.₅O₂ and ZrO₂ on one electrode, beyond the usual shift between those films, 30% of the barriers differed by over 0.25 eV (14% of their mean), and the worst by 2.5 eV, which can reverse the change on switching. So such a difference may come from the face that was found, and not from the film or electrode."], "members": [{"member": "HfO₂", "note": "Its cell has 45 Å², with an electrode strained by up to 3%. It has doubts on a distorted electrode.", "r²SCAN+rVV10": 1.45, "PBEsol": 1.27, "LDA": 1.16, "RPBE": 1.34}, {"member": "Hf₀.₅Zr₀.₅O₂", "note": "Its cell has 45 Å², with an electrode strained by up to 2%. It has doubts on a distorted electrode and spin.", "r²SCAN+rVV10": 1.16, "PBEsol": 0.98, "LDA": 0.93, "RPBE": 1.03}, {"member": "ZrO₂", "note": "Its cell has 46 Å², with an electrode strained by up to 2%. It has doubts on a distorted electrode and spin.", "r²SCAN+rVV10": 1.02, "PBEsol": 0.84, "LDA": 0.81, "RPBE": 0.89}], "agreement": {"margin": 0.05, "all methods": {"on_each_member's_sign": {"agree": 3, "disagree": 0}, "on_each_pair's_order": {"agree": 3, "disagree": 0}}, "PBEsol against r²SCAN+rVV10": {"on_each_member's_sign": {"agree": 3, "disagree": 0}, "on_each_pair's_order": {"agree": 3, "disagree": 0}, "mean_difference": -0.18, "mean_absolute_difference_as_percent_of_the_mean_size": 14.9, "mean_absolute_difference_in_changes_between_members_as_percent_of_their_mean_size": 0.0}, "LDA against r²SCAN+rVV10": {"on_each_member's_sign": {"agree": 3, "disagree": 0}, "on_each_pair's_order": {"agree": 3, "disagree": 0}, "mean_difference": -0.243, "mean_absolute_difference_as_percent_of_the_mean_size": 20.1, "mean_absolute_difference_in_changes_between_members_as_percent_of_their_mean_size": 18.6}, "RPBE against r²SCAN+rVV10": {"on_each_member's_sign": {"agree": 3, "disagree": 0}, "on_each_pair's_order": {"agree": 3, "disagree": 0}, "mean_difference": -0.123, "mean_absolute_difference_as_percent_of_the_mean_size": 10.2, "mean_absolute_difference_in_changes_between_members_as_percent_of_their_mean_size": 4.7}}}, {"quantity": "the electron barrier at the top electrode, with the polarisation pointing away from it, with HSE06's band edges, in eV", "methods_and_checks": ["Each is a shorted, periodic stack at 0 K, relaxed in r²SCAN+rVV10 in VASP from one domain, with interfaces that the learned potential PET-MAD proposed. The other methods are single points on that structure. The electrodes are strained onto the film, by amounts and in cells that can differ between members. An alloy is one ordered arrangement. A stack with an electrode of pure Fe, Co or Ni has collinear spin, and any other has no spin, even if it's magnetic. A barrier is the distance from the Fermi level to the film's band edge, extrapolated to its outermost cations along the straight line of the electrostatic potential at its middle's atoms, whose slope is the field. In a polar (001) fluorite that line is fitted with a tail from each face, which falls to 31% a plane, so its field is the one that the middle would have without the faces' distortions. The values with HSE06's edges are r²SCAN+rVV10's, moved by HSE06's shift of the edge in the film's bulk, so for one bulk their changes are r²SCAN+rVV10's own. These ideal interfaces miss our marks against measured ones, which are rough, oxidised and full of defects. Our 52 barriers with HSE06's edges are a mean of 0.6 eV (28%) off, counting three that we couldn't calculate as wholly wrong, and their changes between electrodes 0.47 eV (94%), with 71% of signs right. In GaN the Fermi level always came out too near the valence band, by up to 1.2 eV. In our own tests, HSE06 in the whole stack differed from its edges alone by a mean of 0.15 eV, and by up to 0.7 (25%). An electrode twice as thick moved two stacks' barriers by up to 0.07 eV (3%), and Quantum ESPRESSO matched VASP's PBEsol barriers to a mean of 0.01 eV (under 1%). Faces of nearly the same energy can have very different barriers, and the search can miss a lower one. Between HfO₂, Hf₀.₅Zr₀.₅O₂ and ZrO₂ on one electrode, beyond the usual shift between those films, 30% of the barriers differed by over 0.25 eV (14% of their mean), and the worst by 2.5 eV, which can reverse the change on switching. So such a difference may come from the face that was found, and not from the film or electrode."], "members": [{"member": "HfO₂", "note": "Its cell has 45 Å², with an electrode strained by up to 3%. It has doubts on a distorted electrode.", "HSE06's edges on r²SCAN+rVV10's line-up": 1.7}, {"member": "Hf₀.₅Zr₀.₅O₂", "note": "Its cell has 45 Å², with an electrode strained by up to 2%. It has doubts on a distorted electrode and spin.", "HSE06's edges on r²SCAN+rVV10's line-up": 1.39}, {"member": "ZrO₂", "note": "Its cell has 46 Å², with an electrode strained by up to 2%. It has doubts on a distorted electrode and spin.", "HSE06's edges on r²SCAN+rVV10's line-up": 1.27}]}, {"quantity": "the electron barrier at the top electrode, with the polarisation pointing away from it, in eV", "methods_and_checks": ["Each is a shorted, periodic stack at 0 K, relaxed in r²SCAN+rVV10 in VASP from one domain, with interfaces that the learned potential PET-MAD proposed. The other methods are single points on that structure. The electrodes are strained onto the film, by amounts and in cells that can differ between members. An alloy is one ordered arrangement. A stack with an electrode of pure Fe, Co or Ni has collinear spin, and any other has no spin, even if it's magnetic. A barrier is the distance from the Fermi level to the film's band edge, extrapolated to its outermost cations along the straight line of the electrostatic potential at its middle's atoms, whose slope is the field. In a polar (001) fluorite that line is fitted with a tail from each face, which falls to 31% a plane, so its field is the one that the middle would have without the faces' distortions. These ideal interfaces miss our marks against measured ones, which are rough, oxidised and full of defects. Our 52 barriers with HSE06's edges are a mean of 0.6 eV (28%) off, counting three that we couldn't calculate as wholly wrong, and their changes between electrodes 0.47 eV (94%), with 71% of signs right. In GaN the Fermi level always came out too near the valence band, by up to 1.2 eV. In our own tests, HSE06 in the whole stack differed from its edges alone by a mean of 0.15 eV, and by up to 0.7 (25%). An electrode twice as thick moved two stacks' barriers by up to 0.07 eV (3%), and Quantum ESPRESSO matched VASP's PBEsol barriers to a mean of 0.01 eV (under 1%). Faces of nearly the same energy can have very different barriers, and the search can miss a lower one. Between HfO₂, Hf₀.₅Zr₀.₅O₂ and ZrO₂ on one electrode, beyond the usual shift between those films, 30% of the barriers differed by over 0.25 eV (14% of their mean), and the worst by 2.5 eV, which can reverse the change on switching. So such a difference may come from the face that was found, and not from the film or electrode."], "members": [{"member": "HfO₂", "note": "Its cell has 45 Å², with an electrode strained by up to 3%. It has doubts on a distorted electrode.", "r²SCAN+rVV10": 1.27, "PBEsol": 1.12, "LDA": 1.02, "RPBE": 1.18}, {"member": "Hf₀.₅Zr₀.₅O₂", "note": "Its cell has 45 Å², with an electrode strained by up to 2%. It has doubts on a distorted electrode and spin.", "r²SCAN+rVV10": 0.97, "PBEsol": 0.81, "LDA": 0.77, "RPBE": 0.85}, {"member": "ZrO₂", "note": "Its cell has 46 Å², with an electrode strained by up to 2%. It has doubts on a distorted electrode and spin.", "r²SCAN+rVV10": 0.86, "PBEsol": 0.71, "LDA": 0.68, "RPBE": 0.75}], "agreement": {"margin": 0.05, "all methods": {"on_each_member's_sign": {"agree": 3, "disagree": 0}, "on_each_pair's_order": {"agree": 3, "disagree": 0}}, "PBEsol against r²SCAN+rVV10": {"on_each_member's_sign": {"agree": 3, "disagree": 0}, "on_each_pair's_order": {"agree": 3, "disagree": 0}, "mean_difference": -0.153, "mean_absolute_difference_as_percent_of_the_mean_size": 14.8, "mean_absolute_difference_in_changes_between_members_as_percent_of_their_mean_size": 2.4}, "LDA against r²SCAN+rVV10": {"on_each_member's_sign": {"agree": 3, "disagree": 0}, "on_each_pair's_order": {"agree": 3, "disagree": 0}, "mean_difference": -0.21, "mean_absolute_difference_as_percent_of_the_mean_size": 20.3, "mean_absolute_difference_in_changes_between_members_as_percent_of_their_mean_size": 17.1}, "RPBE against r²SCAN+rVV10": {"on_each_member's_sign": {"agree": 3, "disagree": 0}, "on_each_pair's_order": {"agree": 3, "disagree": 0}, "mean_difference": -0.107, "mean_absolute_difference_as_percent_of_the_mean_size": 10.3, "mean_absolute_difference_in_changes_between_members_as_percent_of_their_mean_size": 7.3}}}, {"quantity": "the upward polarisation in the film's middle, as a share of the bulk's at the same strain, after relaxing from the upward state", "methods_and_checks": ["Each is a shorted, periodic stack at 0 K, relaxed in r²SCAN+rVV10 in VASP from one domain, with interfaces that the learned potential PET-MAD proposed. The other methods are single points on that structure. The electrodes are strained onto the film, by amounts and in cells that can differ between members. An alloy is one ordered arrangement. A stack with an electrode of pure Fe, Co or Ni has collinear spin, and any other has no spin, even if it's magnetic. The barriers' changes on switching also miss our mark. Eight are a mean of 0.7 eV (130%) from measured ones, which is worse than guessing no change. SrRuO₃'s screening length on BaTiO₃ is 2.1 and 3.4 times two measured ones. An electrode twice as thick moved two stacks' changes by 0.05 eV (14 and 10%). Faces of nearly the same energy can have very different barriers, and the search can miss a lower one. Between HfO₂, Hf₀.₅Zr₀.₅O₂ and ZrO₂ on one electrode, beyond the usual shift between those films, 30% of the barriers differed by over 0.25 eV (14% of their mean), and the worst by 2.5 eV, which can reverse the change on switching. So such a difference may come from the face that was found, and not from the film or electrode."], "members": [{"member": "HfO₂", "note": "Its cell has 45 Å², with an electrode strained by up to 3%. It has doubts on a distorted electrode.", "r²SCAN+rVV10": 1.04}, {"member": "Hf₀.₅Zr₀.₅O₂", "note": "Its cell has 45 Å², with an electrode strained by up to 2%. It has doubts on a distorted electrode and spin.", "r²SCAN+rVV10": 1.05}, {"member": "ZrO₂", "note": "Its cell has 46 Å², with an electrode strained by up to 2%. It has doubts on a distorted electrode and spin.", "r²SCAN+rVV10": 1.05}]}, {"quantity": "the top electrode's electron barrier with the polarisation pointing away from it, less that with it pointing towards it, in eV", "methods_and_checks": ["Each is a shorted, periodic stack at 0 K, relaxed in r²SCAN+rVV10 in VASP from one domain, with interfaces that the learned potential PET-MAD proposed. The other methods are single points on that structure. The electrodes are strained onto the film, by amounts and in cells that can differ between members. An alloy is one ordered arrangement. A stack with an electrode of pure Fe, Co or Ni has collinear spin, and any other has no spin, even if it's magnetic. A barrier is the distance from the Fermi level to the film's band edge, extrapolated to its outermost cations along the straight line of the electrostatic potential at its middle's atoms, whose slope is the field. In a polar (001) fluorite that line is fitted with a tail from each face, which falls to 31% a plane, so its field is the one that the middle would have without the faces' distortions. A cubic electrode on a perovskite starts from one registry in both polarities, and otherwise each polarity has its own lowest interfaces. A change in their bonding can outweigh the imperfect screening, and reverse the sign. The barriers' changes on switching also miss our mark. Eight are a mean of 0.7 eV (130%) from measured ones, which is worse than guessing no change. SrRuO₃'s screening length on BaTiO₃ is 2.1 and 3.4 times two measured ones. An electrode twice as thick moved two stacks' changes by 0.05 eV (14 and 10%). Faces of nearly the same energy can have very different barriers, and the search can miss a lower one. Between HfO₂, Hf₀.₅Zr₀.₅O₂ and ZrO₂ on one electrode, beyond the usual shift between those films, 30% of the barriers differed by over 0.25 eV (14% of their mean), and the worst by 2.5 eV, which can reverse the change on switching. So such a difference may come from the face that was found, and not from the film or electrode."], "members": [{"member": "HfO₂", "note": "Its cell has 45 Å², with an electrode strained by up to 3%. It has doubts on a distorted electrode.", "r²SCAN+rVV10": -0.18, "PBEsol": -0.15, "LDA": -0.15, "RPBE": -0.16}, {"member": "Hf₀.₅Zr₀.₅O₂", "note": "Its cell has 45 Å², with an electrode strained by up to 2%. It has doubts on a distorted electrode and spin.", "r²SCAN+rVV10": -0.19, "PBEsol": -0.17, "LDA": -0.16, "RPBE": -0.18}, {"member": "ZrO₂", "note": "Its cell has 46 Å², with an electrode strained by up to 2%. It has doubts on a distorted electrode and spin.", "r²SCAN+rVV10": -0.16, "PBEsol": -0.13, "LDA": -0.13, "RPBE": -0.14}], "agreement": {"margin": 0.05, "all methods": {"on_each_member's_sign": {"agree": 3, "disagree": 0}, "on_each_pair's_order": {"agree": 0, "disagree": 0, "too_close_to_tell": 3}}, "PBEsol against r²SCAN+rVV10": {"on_each_member's_sign": {"agree": 3, "disagree": 0}, "on_each_pair's_order": {"agree": 0, "disagree": 0, "too_close_to_tell": 3}, "mean_difference": 0.0267, "mean_absolute_difference_as_percent_of_the_mean_size": 15.1, "mean_absolute_difference_in_changes_between_members_as_percent_of_their_mean_size": null}, "LDA against r²SCAN+rVV10": {"on_each_member's_sign": {"agree": 3, "disagree": 0}, "on_each_pair's_order": {"agree": 0, "disagree": 0, "too_close_to_tell": 3}, "mean_difference": 0.03, "mean_absolute_difference_as_percent_of_the_mean_size": 17.0, "mean_absolute_difference_in_changes_between_members_as_percent_of_their_mean_size": null}, "RPBE against r²SCAN+rVV10": {"on_each_member's_sign": {"agree": 3, "disagree": 0}, "on_each_pair's_order": {"agree": 0, "disagree": 0, "too_close_to_tell": 3}, "mean_difference": 0.0167, "mean_absolute_difference_as_percent_of_the_mean_size": 9.4, "mean_absolute_difference_in_changes_between_members_as_percent_of_their_mean_size": null}}}, {"quantity": "the top electrode's effective screening length, in Å", "methods_and_checks": ["Each is a shorted, periodic stack at 0 K, relaxed in r²SCAN+rVV10 in VASP from one domain, with interfaces that the learned potential PET-MAD proposed. The other methods are single points on that structure. The electrodes are strained onto the film, by amounts and in cells that can differ between members. An alloy is one ordered arrangement. A stack with an electrode of pure Fe, Co or Ni has collinear spin, and any other has no spin, even if it's magnetic. A barrier is the distance from the Fermi level to the film's band edge, extrapolated to its outermost cations along the straight line of the electrostatic potential at its middle's atoms, whose slope is the field. In a polar (001) fluorite that line is fitted with a tail from each face, which falls to 31% a plane, so its field is the one that the middle would have without the faces' distortions. The effective screening length is ε₀ times the barrier's change on switching, over the displacement field's. A cubic electrode on a perovskite starts from one registry in both polarities, and otherwise each polarity has its own lowest interfaces. A change in their bonding can outweigh the imperfect screening, and reverse the sign. The barriers' changes on switching also miss our mark. Eight are a mean of 0.7 eV (130%) from measured ones, which is worse than guessing no change. SrRuO₃'s screening length on BaTiO₃ is 2.1 and 3.4 times two measured ones. An electrode twice as thick moved two stacks' changes by 0.05 eV (14 and 10%). Faces of nearly the same energy can have very different barriers, and the search can miss a lower one. Between HfO₂, Hf₀.₅Zr₀.₅O₂ and ZrO₂ on one electrode, beyond the usual shift between those films, 30% of the barriers differed by over 0.25 eV (14% of their mean), and the worst by 2.5 eV, which can reverse the change on switching. So such a difference may come from the face that was found, and not from the film or electrode."], "members": [{"member": "HfO₂", "note": "Its cell has 45 Å², with an electrode strained by up to 3%. It has doubts on a distorted electrode.", "r²SCAN+rVV10": -0.024}, {"member": "Hf₀.₅Zr₀.₅O₂", "note": "Its cell has 45 Å², with an electrode strained by up to 2%. It has doubts on a distorted electrode and spin.", "r²SCAN+rVV10": -0.025}, {"member": "ZrO₂", "note": "Its cell has 46 Å², with an electrode strained by up to 2%. It has doubts on a distorted electrode and spin.", "r²SCAN+rVV10": -0.021}]}, {"quantity": "the field along the polarisation, in MV/cm", "methods_and_checks": ["Each is a shorted, periodic stack at 0 K, relaxed in r²SCAN+rVV10 in VASP from one domain, with interfaces that the learned potential PET-MAD proposed. The other methods are single points on that structure. The electrodes are strained onto the film, by amounts and in cells that can differ between members. An alloy is one ordered arrangement. A stack with an electrode of pure Fe, Co or Ni has collinear spin, and any other has no spin, even if it's magnetic. A barrier is the distance from the Fermi level to the film's band edge, extrapolated to its outermost cations along the straight line of the electrostatic potential at its middle's atoms, whose slope is the field. In a polar (001) fluorite that line is fitted with a tail from each face, which falls to 31% a plane, so its field is the one that the middle would have without the faces' distortions. A cubic electrode on a perovskite starts from one registry in both polarities, and otherwise each polarity has its own lowest interfaces. A change in their bonding can outweigh the imperfect screening, and reverse the sign. The barriers' changes on switching also miss our mark. Eight are a mean of 0.7 eV (130%) from measured ones, which is worse than guessing no change. SrRuO₃'s screening length on BaTiO₃ is 2.1 and 3.4 times two measured ones. An electrode twice as thick moved two stacks' changes by 0.05 eV (14 and 10%). Faces of nearly the same energy can have very different barriers, and the search can miss a lower one. Between HfO₂, Hf₀.₅Zr₀.₅O₂ and ZrO₂ on one electrode, beyond the usual shift between those films, 30% of the barriers differed by over 0.25 eV (14% of their mean), and the worst by 2.5 eV, which can reverse the change on switching. So such a difference may come from the face that was found, and not from the film or electrode."], "members": [{"member": "HfO₂", "note": "Its cell has 45 Å², with an electrode strained by up to 3%. It has doubts on a distorted electrode.", "r²SCAN+rVV10": 1.23, "PBEsol": 1.01, "LDA": 0.99, "RPBE": 1.1}, {"member": "Hf₀.₅Zr₀.₅O₂", "note": "Its cell has 45 Å², with an electrode strained by up to 2%. It has doubts on a distorted electrode and spin.", "r²SCAN+rVV10": 1.3, "PBEsol": 1.13, "LDA": 1.1, "RPBE": 1.19}, {"member": "ZrO₂", "note": "Its cell has 46 Å², with an electrode strained by up to 2%. It has doubts on a distorted electrode and spin.", "r²SCAN+rVV10": 1.06, "PBEsol": 0.91, "LDA": 0.89, "RPBE": 0.96}], "agreement": {"margin": 0.3, "all methods": {"on_each_member's_sign": {"agree": 3, "disagree": 0}, "on_each_pair's_order": {"agree": 0, "disagree": 0, "too_close_to_tell": 3}}, "PBEsol against r²SCAN+rVV10": {"on_each_member's_sign": {"agree": 3, "disagree": 0}, "on_each_pair's_order": {"agree": 0, "disagree": 0, "too_close_to_tell": 3}, "mean_difference": -0.18, "mean_absolute_difference_as_percent_of_the_mean_size": 15.0, "mean_absolute_difference_in_changes_between_members_as_percent_of_their_mean_size": null}, "LDA against r²SCAN+rVV10": {"on_each_member's_sign": {"agree": 3, "disagree": 0}, "on_each_pair's_order": {"agree": 0, "disagree": 0, "too_close_to_tell": 3}, "mean_difference": -0.203, "mean_absolute_difference_as_percent_of_the_mean_size": 17.0, "mean_absolute_difference_in_changes_between_members_as_percent_of_their_mean_size": null}, "RPBE against r²SCAN+rVV10": {"on_each_member's_sign": {"agree": 3, "disagree": 0}, "on_each_pair's_order": {"agree": 0, "disagree": 0, "too_close_to_tell": 3}, "mean_difference": -0.113, "mean_absolute_difference_as_percent_of_the_mean_size": 9.5, "mean_absolute_difference_in_changes_between_members_as_percent_of_their_mean_size": null}}}]}